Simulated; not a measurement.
{"formula": "CuOsCl6", "space_group": "C2/m", "property": "relaxed structure and formation energy", "method": {"name": "r²SCAN+rVV10", "program": "dft", "known_error": "On crystals of molecules or chains in our tests, it missed measured formation enthalpies by 0.07 eV per atom and volumes by 3% on average. Its competing phases and elements may have used any of our builds. Put on one zero, their energies agreed within 0.13 meV per atom in nine of ten, but about one magnetic run in fifty ended in another state."}, "notes": ["The values with spin–orbit coupling rest on a further run, with no atom moved and the spins started along c. All the others leave it out.", "The hull is built from a list of measured and predicted phases of these elements, in the same method. Most of those were relaxed by a learned potential and then loosely by DFT, which in a few left the potential's cell as it was.", "In our tests the cohesive energies of 22 transition metals missed by 0.4 eV per atom on average, and a compound carries its elements' errors in proportion.", "A label such as Cl1 counts that element's sites, in the structure's order.", "The formation energy is relative to fcc Cu, hcp Os and Cl₂ molecules.", "Our list of phases has no other structure of this formula, so none was compared.", "r²SCAN binds monovalent Cu in halides too weakly against divalent Cu and the metal, by 0.3 to 0.5 eV for each Cu atom in our tests against measurement. So it makes the real CuCl, CuBr and CuI unstable, and halides with less Cu too stable.", "Its gap is called direct or indirect in the zone of the magnetic cell, which is twice as large as the crystal's primitive cell and folds its bands.", "Without a U, the gap in r²SCAN+rVV10 of a compound with moments on an open d shell can be several times too narrow.", "The magnetic orders were compared without spin–orbit coupling, which is strong on Os, and can change which is lowest.", "r²SCAN+rVV10 can choose the wrong magnetic order, or give one to a crystal that really has none."], "structure": {"cell": {"a": 6.199, "b": 10.271, "c": 6.85, "beta": 123.39}, "sites": [["Cu", "2a", 0, 0, 0], ["Os", "2c", 0, 0, 0.5], ["Cl", "4i", 0.439, 0, 0.7206], ["Cl", "8j", -0.0025, 0.1525, 0.7574]], "relaxed_in": "r²SCAN+rVV10", "before_relaxation": {"source": "a calculated one from the Alexandria database", "space_group": "C2/m", "cell": {"a": 6.924, "b": 11.224, "c": 6.901, "beta": 119.97}, "sites": [["Cu", "2a", 0, 0, 0], ["Os", "2c", 0, 0, 0.5], ["Cl", "4i", 0.3806, 0, 0.6906], ["Cl", "8j", 0.0001, 0.1412, 0.7554]]}}, "values": {"formation_energy_eV_per_atom": -0.712, "energy_above_hull_meV_per_atom": 12, "cohesive_energy_eV_per_atom": 3.29, "band_gap_eV": 0.19, "gap_is_direct": true, "least_direct_gap_eV": 0.19, "density_g_per_cm3": 4.25, "volume_Å3_per_atom": 22.76, "magnetic_order": "antiferromagnetic", "kind_of_order_is_decided_in_this_method": true, "net_moment_μB_per_formula_unit": 0.0, "formation_energy_with_spin_orbit_eV_per_atom": -0.719, "band_gap_with_spin_orbit_eV": 0.22, "dimensions_of_bonding": 1, "is_polar": false, "nearest_neighbours_Å": {"Os–Cl": 2.27, "Cu–Cl": 2.28}, "neighbours": {"Cu": "6 Cl (4 at 2.28 and 2 at 2.90 Å) [CuCl₆ octahedron, uneven bonds, angles 87 to 93°]", "Os": "6 Cl (2 at 2.27 and 4 at 2.37 Å) [OsCl₆ octahedron, angles 83 to 97°]", "Cl1": "1 Os at 2.27 Å and 1 Cu at 2.90 Å (Os–Cl–Cu 180°)", "Cl2": "1 Cu at 2.28 Å and 1 Os at 2.37 Å (Cu–Cl–Os 95°)"}, "shortest_distances_of_other_pairs_Å": {"Cu–Os": 3.42}, "lowest_mixture_of_other_formulas": [{"formula": "OsCl4", "space_group": "Cmmm", "share_of_atoms": 0.625, "formation_energy_eV_per_atom": -0.676, "structure_is_from": "the Materials Project"}, {"formula": "CuCl2", "space_group": "C2/m", "share_of_atoms": 0.375, "formation_energy_eV_per_atom": -0.804, "structure_is_from": "the Materials Project"}], "energy_above_that_mixture_meV_per_atom": 12}, "notes_on_the_results": {"notes": ["DFT reaches this structure both by itself and after a learned potential has taken the relaxation's first steps. No distortion of lower symmetry was looked for, except any that an order of spins or orbitals brings, so the crystal may be unstable against one.", "Through its 6 Cl, Cu shares edges with 2 Os, and corners with 2 Os. Through its 6 Cl, Os shares edges with 2 Cu, and corners with 2 Cu.", "The strongest bonds, judged by their lengths, form chains, and the shortest contact between those is Cu–Cl at 2.90 Å.", "Spin–orbit coupling changes the gap by at most a third, and on average narrows the direct gaps by under a third of the least one, so the bands are taken not to be inverted by it."]}, "run_times": {"relaxation_and_ground_state": ["r²SCAN+rVV10 single point, 9 runs (8 atoms): from 5 s (4×4×4 k-mesh, light settings) to 20 s (4×4×4 k-mesh, spin-polarised, light settings) on 4 vCPUs, summing to 93 s.", "r²SCAN+rVV10 single point, 13 runs (spin-polarised): from 5 s (16 atoms, 32 k-points, light settings) to 16 s (8 atoms, 6×6×6 k-mesh) on 16 vCPUs, summing to 2.0 min.", "r²SCAN+rVV10 relaxation, 5 runs (spin-polarised): from 14 s (8 atoms, 63 k-points, 2 steps) to 37 s (8 atoms, 6×6×6 k-mesh, 7 steps) on 16 vCPUs, summing to 2.0 min.", "r²SCAN+rVV10 single point with band energies, 3 runs (16 atoms, spin-polarised): from 14 s (40 k-points, bands at 13 k-points) to 27 s (108 k-points, bands at 50 k-points) on 16 vCPUs, summing to 67 s.", "r²SCAN+rVV10+SOC single point with band energies, 2 runs (16 atoms, 40 k-points): 32 s (with a search for the band edges over many further k-points) and 60 s (bands at 13 k-points) on 16 vCPUs.", "Together these used 1.9 vCPU-hours."]}}